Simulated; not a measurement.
{"formula": "Ni8Zn36Ga5", "space_group": "P-43m", "property": "orbital make-up of the electronic states", "method": {"name": "r²SCAN, with Löwdin's projections of the states", "program": "our DFT code", "known_error": "In our tests on 61 crystals, our DFT code and VASP agreed within 0.05 eV on a centre and 1 point on a share nine times in ten, but another choice of orbitals often changes a share by 10 to 60% of itself, and typically moves a centre by 0.1 eV, or by 0.3 for an early metal's d and 0.7 for a metal's p."}, "notes": ["Our DFT code projects the states on free atoms' orbitals, made orthogonal by Löwdin's method, and our own script averages over energy, so counts and shares are approximate.", "A shell's centre is the mean energy of the middle 80% of its filled states, over all its element's atoms, and its marks are the means around their 10% and 90% points. Its count includes its share of the bonds, so a formally empty shell has one too.", "In our tests against measurement (in arXiv:1505.05245 and arXiv:2007.11150), r²SCAN put the d states of Zn and Cd 1.6 to 3.2 eV too high.", "Energies are from the Fermi level, and states are counted down to −12 eV, or −17 for Zn 3d, Ga 4s and Ga 4p. A shell may have gaps between its marks, so its centre is a mean and needn't be a level. Weight in a distant band can pull a mark far out, and the centre too.", "Densities of states are of both spins, and are converged to about 5%, except beside narrow peaks and in dips. Those at the Fermi level are averaged over about 0.1 eV, so beside a steep edge they take in its tail."], "caution": "Some of these results are doubtful; see the notes after them.", "structure": {"cell": {"a": 8.726}, "sites": [["Ni", "4e", 0.1759, 0.1759, 0.1759], ["Ni", "4e", 0.6641, 0.6641, 0.6641], ["Zn", "6f", 0.3124, 0, 0], ["Zn", "6g", 0.1389, 0.5, 0.5], ["Zn", "12i", 0.1782, 0.1782, 0.4621], ["Zn", "12i", 0.2944, 0.2944, 0.9457], ["Ga", "1a", 0, 0, 0], ["Ga", "4e", 0.3834, 0.3834, 0.3834]], "relaxed_in": "r²SCAN", "starting_structure": "a calculated one from the Materials Project"}, "values": {"filled_shells": {"Ni 3d": {"electrons_per_atom": 9.1, "centre_eV": -2.27, "lower_mark_eV": -3.6, "upper_mark_eV": -1.3}, "Zn 3d": {"electrons_per_atom": 10.0, "centre_eV": -7.97, "lower_mark_eV": -8.6, "upper_mark_eV": -7.4}, "Ga 4s": {"electrons_per_atom": 1.4, "centre_eV": -7.24, "lower_mark_eV": -11.1, "upper_mark_eV": -2.4}, "Ga 4p": {"electrons_per_atom": 3.1, "centre_eV": -4.48, "lower_mark_eV": -9.1, "upper_mark_eV": -1.1}}, "states_at_the_fermi_level_per_eV_per_atom": 0.11, "mean_states_per_eV_per_atom_in_ranges_from_the_fermi_level": {"−1.5 to 0 eV": 0.34, "−0.3 to 0 eV": 0.14, "0 to 0.3 eV": 0.17, "0 to 1.5 eV": 0.24}, "shares_at_the_fermi_level_percent": {"Ni 3d": 21, "Ga 4p": 13, "Ga 4s": 3, "Zn 3d": 2, "the rest": 61}, "states_at_the_fermi_level_per_eV_per_atom_of_its_element": {"Ni 3d": 0.14, "Zn 3d": 0.003, "Ga 4s": 0.038, "Ga 4p": 0.14}}, "ground_state": {"method": "r²SCAN", "program": "our DFT code", "energy_above_hull_meV_per_atom": 17, "magnetic_order": "none"}, "notes_on_the_results": {"notes": ["Within 1.5 eV of the Fermi level the density of states, per eV and atom and averaged over about 0.1 eV, is highest (0.66) at −1.25 eV. Within 1.5 eV of the Fermi level it is lowest (0.11) at the Fermi level.", "The rest of the states lies in shells that aren't named, such as most elements' outer s, or in no orbital, as between the atoms. At the Fermi level it is so large that the named shells are a poor description. Most metals' empty p shells aren't projected on, so their neighbours' counts and shares take in part of that weight."]}, "run_times": {"this_property": ["Our DFT code, r²SCAN single point with density of states (49 atoms, 4×4×4 k-mesh, 8×8×8 k-mesh for the density of states): 3.8 min on 16 vCPUs (AMD EPYC)."]}}